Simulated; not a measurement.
{"formula": "CuMgMn3O8", "space_group": "Cm", "property": "refractive index and optical absorption", "method": {"name": "r²SCAN+U by independent particles, moved to HSE06's gap, without excitons, local fields, phonons or spin–orbit coupling", "program": "dft", "known_error": "We have no test on magnets, and in our tests on 54 other crystals with direct gaps over 1.2 eV, it missed the refractive index measured below the gap by 3% on average."}, "notes": ["The onsets share the error of HSE06's gap. In our tests on 44 magnetic insulators of 3d metals, HSE06 missed the measured gap, mostly an edge of absorption, by 0.7 eV on average, and was usually too wide.", "The remaining notes are on the crystal's structure and ground state.", "r²SCAN binds monovalent Cu in oxides too weakly against divalent Cu and the metal, by about 0.1 eV for each Cu atom in our test against measurement. So it makes Cu₂O unstable against CuO and Cu, though the real one is stable.", "r²SCAN+U can choose the wrong magnetic order, or give one to a crystal that really has none."], "caution": "Some of these results are doubtful; see the notes after them.", "structure": {"cell": {"a": 10.619, "b": 5.732, "c": 5.728, "beta": 126.55}, "sites": [["Cu", "2a", 0, 0, 0], ["Mg", "2a", 0.3851, 0, 0.6404], ["Mn", "2a", 0.9979, 0, 0.4877], ["Mn", "4b", 0.2501, 0.2554, 0.9957], ["O", "2a", 0.2616, 0, 0.2228], ["O", "2a", 0.2299, 0, 0.743], ["O", "2a", 0.7749, 0, 0.2476], ["O", "2a", 0.7296, 0, 0.7686], ["O", "4b", 0.0224, 0.2249, 0.7657], ["O", "4b", 0.4691, 0.2778, 0.2208]], "relaxed_in": "r²SCAN+U (U = 1.7 eV on Mn)", "starting_structure": "a calculated one from the Materials Project"}, "values": {"refractive_index_at_long_wavelengths": 2.25, "electronic_permittivity": 5.04, "refractive_index_at_589_nm": 2.36, "refractive_index_at_589_nm_by_polarisation": {"at 8° from a": 2.32, "nearly perpendicular to the ab plane": 2.35, "along b": 2.4}, "birefringence_at_long_wavelengths": 0.091, "birefringence_at_589_nm": 0.079, "abbe_number": null, "onset_of_direct_absorption_at_1_per_μm_eV": 2.77, "onset_above_band_gap_eV": 0.36, "onset_of_direct_absorption_at_10_per_μm_eV": 4.11, "direct_absorption_at_589_nm_per_μm": 0, "efficiency_of_an_ideal_solar_cell_0.5_μm_thick_by_direct_absorption_percent": 6.5}, "ground_state": {"method": "r²SCAN+U", "program": "dft", "energy_above_hull_meV_per_atom": 68, "magnetic_order": "antiferromagnetic"}, "notes_on_the_results": {"notes": ["Every transition is moved up by 1.79 eV, which makes the least direct gap 2.65 eV, as in HSE06. The band gap in HSE06 is 2.41 eV, and without phonons nothing is absorbed between the two.", "The transition across r²SCAN+U's least direct gap is forbidden or nearly so: its Kane energy 2|p|²/m is under 0.01 eV. No transition at that point up to 3.0 eV higher has a mean Kane energy of 1 eV.", "Some polarisation reaches 1 per μm at 2.72 eV, and at 3.14 eV all of them do, a spread of 0.41 eV. The first polarisation lies at 14° from a and the last at 50° from c, 89° apart.", "Up to 10 eV, the mean ε₂, smoothed by 0.1 eV, has a peak of 8.4 at 6.0 eV.", "The mean index rises by 0.1051 from 656 to 486 nm, for an Abbe number of 12.9, which doesn't count, since the crystal absorbs at or near those wavelengths.", "Sunlight (AM1.5G) offers 7.4 mA/cm² above the band gap of 2.41 eV, of which a film 500 nm thick on a mirror, with no reflection at its front, absorbs 3.4 by direct transitions. With only the radiative loss of a perfect absorber with that gap, a film's efficiency would be 6.5%. That is as uncertain as the absorption near the edge.", "The shift exceeds the gap that it corrects, so the strength of the absorption near the edge is uncertain. Where that absorption is strong, the index is uncertain too, even at long wavelengths. In a magnet one shift for all transitions is crude, and those within an ion's own shell, which colour many such crystals, are missing.", "The remaining notes are on the crystal's structure and ground state.", "In rougher runs, whose k-points may differ, another magnetic order lies only 1.9 meV per Cu or Mn atom above the one that is given, and has a gap in r²SCAN+U that is about 0.3 eV narrower.", "The crystal has moments on Cu, which has no U, and in our tests on such compounds the gap in r²SCAN+U was typically a third of HSE06's."]}, "run_times": {"this_property": ["HSE06 single point with band energies (26 atoms, 30 k-points, bands at 4 k-points, spin-polarised): 74 s on 16 vCPUs (AMD EPYC).", "r²SCAN+U single point with independent-particle optics (26 atoms, 160 k-points, 40-point k-mesh for the optics, 219 bands, k·p interpolation between the k-points, spin-polarised): 1.8 min on 16 vCPUs (AMD EPYC).", "r²SCAN+U single point with independent-particle optics (26 atoms, 160 k-points, 1 k-point for the optics, 62 empty bands, spin-polarised): 2.2 min on 16 vCPUs (AMD EPYC).", "Together these used 83 vCPU-minutes."]}}